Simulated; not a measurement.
{"formula": "C10H10CuN2O4", "space_group": "P-1", "property": "refractive index and optical absorption", "method": {"name": "r²SCAN+rVV10 by independent particles, moved to HSE06's gap, without excitons, local fields, phonons or spin–orbit coupling", "program": "dft", "known_error": "We have no test on magnets, and in our tests on 54 other crystals with direct gaps over 1.2 eV, it missed the refractive index measured below the gap by 3% on average."}, "notes": ["The onsets share the error of HSE06's gap. In our tests on nine magnetic oxides of copper, HSE06's gap was always wider than the measured one, by 1.4 eV on average.", "Coordinates of k are in the reciprocal axes of the conventional cell.", "The remaining notes are on the crystal's structure and ground state.", "r²SCAN binds monovalent Cu in oxides too weakly against divalent Cu and the metal, by about 0.1 eV for each Cu atom in our test against measurement. So it makes Cu₂O unstable against CuO and Cu, though the real one is stable.", "Without a U, the gap in r²SCAN+rVV10 of a compound with moments on an open d shell can be several times too narrow.", "r²SCAN+rVV10 can choose the wrong magnetic order, or give one to a crystal that really has none."], "caution": "Some of these results are doubtful; see the notes after them.", "structure": {"cell": {"a": 7.53, "b": 8.124, "c": 9.606, "alpha": 98.5, "beta": 111.82, "gamma": 92.07}, "sites": [["N", "2i", 0.1221, 0.1378, 0.2233], ["N", "2i", 0.2711, 0.4966, 0.8495], ["H", "2i", 0.0979, 0.7065, 0.0969], ["H", "2i", 0.1097, 0.4735, 0.3558], ["H", "2i", 0.163, 0.8667, 0.9128], ["H", "2i", 0.2653, 0.5062, 0.5484], ["H", "2i", 0.3437, 0.576, 0.4094], ["H", "2i", 0.4123, 0.1556, 0.3508], ["H", "2i", 0.3669, 0.8522, 0.2484], ["H", "2i", 0.4401, 0.8204, 0.0888], ["H", "2i", 0.4612, 0.6656, 0.2053], ["H", "2i", 0.5051, 0.3157, 0.1798], ["Cu", "2i", 0.0363, 0.0404, 0.3909], ["C", "2i", 0.018, 0.8236, 0.8978], ["C", "2i", 0.0172, 0.266, 1.0019], ["C", "2i", 0.142, 0.7243, 0.4649], ["C", "2i", 0.2078, 0.3173, 0.0296], ["C", "2i", 0.2234, 0.5601, 0.4449], ["C", "2i", 0.2457, 0.4141, 0.9298], ["C", "2i", 0.3047, 0.1874, 0.2492], ["C", "2i", 0.3303, 0.1258, 0.6904], ["C", "2i", 0.3559, 0.2768, 0.1554], ["C", "2i", 0.4709, 0.7997, 0.2045], ["O", "2i", 0.0822, 0.754, 0.5716], ["O", "2i", 0.1366, 0.8207, 0.3712], ["O", "2i", 0.2232, 0.0616, 0.7472], ["O", "2i", 0.2854, 0.1336, 0.5514]], "relaxed_in": "r²SCAN+rVV10", "starting_structure": "a measured one from the Crystallography Open Database"}, "values": {"refractive_index_at_long_wavelengths": 1.65, "electronic_permittivity": 2.72, "refractive_index_at_589_nm": 1.67, "refractive_index_at_589_nm_by_polarisation": {"at 37° from b": 1.53, "at 32° from a": 1.67, "at 31° from c": 1.81}, "birefringence_at_long_wavelengths": 0.268, "birefringence_at_589_nm": 0.283, "abbe_number": 38, "onset_of_direct_absorption_at_1_per_μm_eV": 4.29, "onset_above_band_gap_eV": 0.41, "onset_of_direct_absorption_at_10_per_μm_eV": 4.99, "direct_absorption_at_589_nm_per_μm": 0, "efficiency_of_an_ideal_solar_cell_0.5_μm_thick_by_direct_absorption_percent": 0.0}, "ground_state": {"method": "r²SCAN+rVV10", "program": "dft", "energy_above_hull_meV_per_atom": 233, "magnetic_order": "antiferromagnetic"}, "notes_on_the_results": {"notes": ["Every transition is moved up by 2.40 eV, which makes the least direct gap 3.92 eV, as in HSE06. The band gap in HSE06 is 3.87 eV, and without phonons nothing is absorbed between the two.", "The transition across r²SCAN+rVV10's least direct gap, at the zone-boundary point k = (0.5, 0.5, −0.5), is forbidden or nearly so: its Kane energy 2|p|²/m is under 0.01 eV. No transition at that point up to 3.0 eV higher has a mean Kane energy of 1 eV.", "Direct absorption that is under 1 per μm, but can still matter in a thick piece, begins at the least direct gap of 3.92 eV.", "Some polarisation reaches 1 per μm at 4.28 eV, and each has done so by 4.98 eV. But they don't all reach it at once until 5.57 eV.", "Up to 11 eV, the mean ε₂, smoothed by 0.1 eV, has 10 peaks, of which the lowest in energy and the most prominent are 0.25 at 4.4 eV, 3.2 at 6.7 eV, 2.4 at 9.4 eV and 3.1 at 10.8 eV.", "The mean indices, the absorption, its onsets and the efficiency are from n and k averaged over the three principal polarisations, whose permittivities are the eigenvalues of the complex tensor. The electronic permittivity is the mean of those eigenvalues in the static limit, and so needn't be the mean index squared.", "The shift exceeds the gap that it corrects, so the strength of the absorption near the edge is uncertain. Where that absorption is strong, the index is uncertain too, even at long wavelengths. In a magnet one shift for all transitions is crude, and those within an ion's own shell, which colour many such crystals, are missing. Local fields, which are strong in a molecule or a molecular ion, would lower the index most along its bonds, and can halve the birefringence, though they hardly changed a carbonate's.", "The remaining notes are on the crystal's structure and ground state.", "Its volume ends 8% smaller than in the measured structure from which it began. The calculation leaves out thermal and zero-point expansion."]}, "run_times": {"this_property": ["HSE06 single point with band energies (54 atoms, 18 k-points, bands at 6 k-points, spin-polarised): 72 s on 32 vCPUs (AMD EPYC).", "r²SCAN+rVV10 single point with independent-particle optics (54 atoms, 80 k-points, 233 bands, k·p interpolation between the k-points, spin-polarised): 4.0 min on 16 vCPUs (AMD EPYC).", "r²SCAN+rVV10 single point with independent-particle optics (54 atoms, 80 k-points, 1 k-point for the optics, 70 empty bands, spin-polarised): 4.2 min on 16 vCPUs (AMD EPYC).", "Together these used 2.8 vCPU-hours."]}}